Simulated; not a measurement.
{"title": "NH₃(g) → NH₂* + H*, at facing atoms of two dimer rows (bare Si and bare Si) on Si(001)-2×1", "sort": "dissociative adsorption", "process": "epitaxy on Si from the vapour, or its doping, pretreatment or contamination", "equation": "NH₃(g) → NH₂* + H*", "surface": "Si(001)-2×1: rows of dimers, eight to a cell. It is clean. The site is facing atoms of two dimer rows (Si and Si), which are bare. In the equation, * marks a group on the surface.", "molecules": ["ammonia"], "series": [{"series": "dissociative adsorption, as the site changes (reaction: NH₃(g) → NH₂* + H*; crystal: Si; face: (001)-2×1; cover of the other sites: none)", "what_changes": "the site", "here": "at facing atoms of two dimer rows (bare Si and bare Si)"}, {"series": "dissociative adsorption, as the reaction changes (crystal: Si; face: (001)-2×1; cover of the other sites: none; at facing atoms of two dimer rows (bare Si and bare Si))", "what_changes": "the reaction", "here": "NH₃(g) → NH₂* + H*"}], "method": {"slab": "The slab has 7 atomic layers, and was built at the bulk's r²SCAN+rVV10 lattice constants. Its lowest two layers are held, as is the underside's ending of H. The top's reconstruction and cover were chosen, and weren't tested against others. For this record DFT relaxed all but the 64 held atoms of the slab's 144 (Si₁₁₂H₃₂), in a periodic cell of 15.37 by 15.37 Å at 90° (2.36 nm²) that is 25 Å high. Any DFT that went into making the slab beforehand, as for its lattice constants, was done in our DFT code, another plane-wave PAW code.", "dft": "Plane-wave PAW DFT in VASP 6.6.1, with a cutoff of 500 eV, the single k-point (0.25, 0.25), Gaussian smearing of 0.02 eV and a dipole correction. Each gas is one molecule in a box, at the same cutoff. The PAW datasets are VASP's H_GW, N_GW_new and Si, whose projectors are applied in real space on slabs. Structures were converged on r²SCAN+rVV10's own forces, to 0.03 eV/Å unless a doubt says otherwise, by our optimiser, in which a learned potential only chooses the next point. Each energy is then a single point from a fresh start, with its total moment held at a whole number. Where a closed shell on a slab had orbitals that polarise easily, or a narrow gap, a start with opposed moments was tried too, and a triplet if that won, if the gap was narrow or, in r²SCAN+rVV10, if one atom had filled and empty levels close together. A molecule with a small gap was tried at other total moments. Other methods began from r²SCAN+rVV10's moments, and on a slab kept an open shell's total. The lowest state is given, and that search can miss a lower one. The values in HSE06-D3(BJ), rev-vdW-DF2 and RPBE are such single points on r²SCAN+rVV10's structures, and not those methods' own minima or saddles. RPBE has no dispersion term, so can put a state that dispersion binds, as it does a large adsorbed molecule, far too high. Short launches in RPBE start each run, seed its spins, and print the charges of r²SCAN+rVV10's orbitals, which they then hold still. Their energies and forces, of which VASP can warn, aren't used.", "search": "Paths were searched with the potential PET-MAD (PET-MAD-S 1.6, learned from r²SCAN without spin), with D3(BJ) added. From 2 choices of reacting atoms it relaxed 104 poses with the bonds half made, tried to climb from 10 of them to saddles, and drove the bonds from 10 other starts, and found 20 paths, repeats included. One of the lowest paths was then tried in DFT. Each saddle has a negative curvature in DFT, and was followed down on both sides. A lower path, or another reaction altogether, may exist. Any barrier between the gas and the path's start wasn't searched for in DFT.", "zero_point_terms": "They are harmonic, from the vibrations of 12 atoms at and around the reacting bonds, with all the others held. Each is for r²SCAN+rVV10's own states, and needn't suit a method whose value is between others. DFT's are from central differences of 0.03 Å, which soften the turning of an X–H, so that a free H₂'s or HF's reads up to about 200i cm⁻¹. "}, "known_errors": ["This sort of step missed our check against measurements. Against 3 measured activation energies of hydrides' and HCl's sticking on Si(001) and Ge(001), with zero-point terms added and the lowest of our mechanisms for each, r²SCAN+rVV10 was off by 0.33 eV on average (98% of their mean size), and too low in each. On the same structures the error was 0.26 eV (77%) in HSE06-D3(BJ), 0.21 eV (62%) in rev-vdW-DF2, 0.19 eV (57%) in RPBE. An apparent activation energy of sticking is only a rough measure of the saddle's energy from the gas. These checks, and any counts of repeated searches, are from calculations in our DFT code, another code. On our DFT code's structures for 81 cases, VASP's barriers and energies differed from that code's by a mean 0.016 eV in r²SCAN+rVV10 (1.4% of their mean size), by 0.009 eV or less in HSE06-D3(BJ) and RPBE (under 1%), and by 0.031 eV in rev-vdW-DF2 (3%). In the 38 quickest of 64 cases that were repeated whole, r²SCAN+rVV10's values differed by a median 0.013 eV (1%). But three of those searches ended with another path or site, and had values up to fourfold, or 1.5 eV, apart.", "In 94 random steps of this kind, a second search with two to four times the tries found a path more than 0.1 eV lower, or one with no barrier, in 6, where barriers averaged 1.0 eV. Six slower ones hadn't ended, and neither search can find a mechanism that wasn't among its routes.", "In our DFT code, a finer k-mesh moved barriers and reaction energies by under 0.01 eV on average (under 1%), and by 0.17 eV at most.", "Energies are electronic ones, extrapolated to no smearing, with no zero-point, thermal or entropy terms and no spin–orbit coupling. They hold for this slab and coverage, and the slab's size wasn't varied for this case."], "doubts": ["Some of these results are doubtful; see the notes after them."], "reacting_bonds": {"site_and_mechanism": "NH₂ goes to a surface Si atom and H to the other", "bonds_to_form": ["N145–Si10", "H146–Si11"], "bonds_to_break": ["N145–H146"]}, "outcome": "One saddle was found on the path.", "values": [{"quantity": "barrier", "definition": "The energy of the saddle less that of the path's start.", "eV": {"r²SCAN+rVV10": 1.24, "HSE06-D3(BJ)": 1.42, "rev-vdW-DF2": 1.11, "RPBE": 1.2}, "agreement": "The slab's 3 methods with dispersion span 0.31 eV, or 25% of r²SCAN+rVV10's value.", "zero_point_term_to_add_eV": {"r²SCAN+rVV10": -0.2}}, {"quantity": "saddle's energy from the gas", "definition": "The energy of the saddle less that of the reactants apart. It's negative where the saddle lies below the gas's level.", "eV": {"r²SCAN+rVV10": -0.42, "HSE06-D3(BJ)": -0.25, "rev-vdW-DF2": -0.39, "RPBE": 0.11}, "agreement": "The slab's 3 methods with dispersion agree on the sign, and span 0.17 eV, or 40% of r²SCAN+rVV10's value. RPBE, without dispersion, has the opposite sign to r²SCAN+rVV10.", "zero_point_term_to_add_eV": {"r²SCAN+rVV10": -0.06}}, {"quantity": "reverse barrier", "definition": "The energy of the saddle less that of the path's end.", "eV": {"r²SCAN+rVV10": 1.81, "HSE06-D3(BJ)": 1.82, "rev-vdW-DF2": 1.36, "RPBE": 1.49}, "agreement": "The slab's 3 methods with dispersion span 0.46 eV, or 25% of r²SCAN+rVV10's value.", "zero_point_term_to_add_eV": {"r²SCAN+rVV10": -0.06}}, {"quantity": "adsorption energy", "definition": "The energy of the path's start less that of the reactants apart. It's negative where the gas binds. In that state Si10–N145 formed already, though none of the step's bonds has parted. Only places near the reacting sites were searched.", "eV": {"r²SCAN+rVV10": -1.67, "HSE06-D3(BJ)": -1.66, "rev-vdW-DF2": -1.5, "RPBE": -1.09}, "agreement": "The slab's 3 methods with dispersion agree on the sign, and span 0.17 eV, or 10% of r²SCAN+rVV10's value. RPBE, without dispersion, has the same sign as r²SCAN+rVV10.", "zero_point_term_to_add_eV": {"r²SCAN+rVV10": 0.15}}, {"quantity": "reaction energy", "definition": "The energy of the path's end less that of the reactants apart. It's negative where the step releases energy. The product is the minimum in which this path ends, and may not be the lowest.", "eV": {"r²SCAN+rVV10": -2.24, "HSE06-D3(BJ)": -2.06, "rev-vdW-DF2": -1.75, "RPBE": -1.38}, "agreement": "The slab's 3 methods with dispersion agree on the sign, and span 0.49 eV, or 22% of r²SCAN+rVV10's value. RPBE, without dispersion, has the same sign as r²SCAN+rVV10.", "zero_point_term_to_add_eV": {"r²SCAN+rVV10": 0.0}}], "rate_constants": {"about": "log₁₀ of rates in s⁻¹ over one saddle at one site, by harmonic transition-state theory. Each takes its method's energies, and r²SCAN+rVV10's quantum vibrations of the atoms that the zero-point terms cover, with those under 50 cm⁻¹ raised to that. The spread is that of the methods with dispersion. It isn't the whole error, since tunnelling, other paths, anharmonic motion and the other atoms' entropy are left out. None is given where a barrier is too low for the theory, or from a molecule that the method binds by under 3kT. They haven't been checked against measurements, and aren't rates of growth or etching.", "tables": [{"of": "From the gas over the saddle. It's for a free site and an ideal gas at 1 Torr, and holds while adsorbed molecules mostly desorb again. None is given where they would mostly fill the site.", "rates": [{"celsius": 600, "log10_per_second": {"r²SCAN+rVV10": 4.8, "HSE06-D3(BJ)": 3.8, "rev-vdW-DF2": 4.6, "RPBE": 1.7}, "spread_in_decades": 1.0}, {"celsius": 800, "log10_per_second": {"r²SCAN+rVV10": 4.4, "HSE06-D3(BJ)": 3.6, "rev-vdW-DF2": 4.2, "RPBE": 1.9}, "spread_in_decades": 0.8}, {"celsius": 1000, "log10_per_second": {"r²SCAN+rVV10": 4.1, "HSE06-D3(BJ)": 3.4, "rev-vdW-DF2": 4.0, "RPBE": 2.0}, "spread_in_decades": 0.7}]}, {"of": "From the path's start over the saddle. The molecule can desorb instead, so this doesn't rank gases by how readily they react.", "rates": [{"celsius": 400, "log10_per_second": {"r²SCAN+rVV10": 4.5, "HSE06-D3(BJ)": 3.2, "rev-vdW-DF2": 5.5, "RPBE": 4.8}, "spread_in_decades": 2.3}, {"celsius": 600, "log10_per_second": {"r²SCAN+rVV10": 6.4, "HSE06-D3(BJ)": 5.3, "rev-vdW-DF2": 7.1, "RPBE": 6.6}, "spread_in_decades": 1.8}, {"celsius": 800, "log10_per_second": {"r²SCAN+rVV10": 7.5, "HSE06-D3(BJ)": 6.7, "rev-vdW-DF2": 8.2, "RPBE": 7.7}, "spread_in_decades": 1.5}, {"celsius": 1000, "log10_per_second": {"r²SCAN+rVV10": 8.4, "HSE06-D3(BJ)": 7.7, "rev-vdW-DF2": 8.9, "RPBE": 8.5}, "spread_in_decades": 1.2}]}, {"of": "Backwards from the path's end over the saddle.", "rates": [{"celsius": 400, "log10_per_second": {"r²SCAN+rVV10": -0.5, "HSE06-D3(BJ)": -0.5, "rev-vdW-DF2": 2.9, "RPBE": 1.9}, "spread_in_decades": 3.4}, {"celsius": 600, "log10_per_second": {"r²SCAN+rVV10": 2.5, "HSE06-D3(BJ)": 2.5, "rev-vdW-DF2": 5.2, "RPBE": 4.4}, "spread_in_decades": 2.7}, {"celsius": 800, "log10_per_second": {"r²SCAN+rVV10": 4.4, "HSE06-D3(BJ)": 4.4, "rev-vdW-DF2": 6.6, "RPBE": 6.0}, "spread_in_decades": 2.2}, {"celsius": 1000, "log10_per_second": {"r²SCAN+rVV10": 5.7, "HSE06-D3(BJ)": 5.7, "rev-vdW-DF2": 7.5, "RPBE": 7.0}, "spread_in_decades": 1.8}]}]}, "notes": ["HSE06-D3(BJ)'s values, and any that build on them, are less sure for the saddle, where r²SCAN+rVV10's gap is under 0.3 eV, since exact exchange on so few k-points can open a false gap.", "HSE06-D3(BJ)'s exact exchange is on VASP's coarser grid (PRECFOCK = Fast). "], "states": {"about": "All of these are r²SCAN+rVV10's, unless a key names another method. An atom's number is its place in the cell, and a bonded neighbour is any atom within about 1.3 times the sum of the covalent radii, which at a saddle can be a mere contact. Energies count from the surface before the step, with any arriving gas far away. An imaginary wavenumber is from DFT's curvature along a direction that the optimiser's model gave, so its size is roughly a lower limit. Stiff vibrations are the harmonic ones above 1300 cm⁻¹, of the atoms around the reacting bonds alone. An atom's moment is that within its Voronoi cell. A slab's gap and edges are those of the whole thin slab at its k-points, surface states and underside included, so they aren't the material's own. Those points omit Γ, so they can overstate even the slab's gap, and serve only to compare states. Where a molecule has no bound empty level, its LUMO is a state of its box. The dipole is the whole cell's, and is positive where its positive end is on top. Bader's charges are left out where their basins were doubtful, and on a slab with covalent bonds between like atoms, where their signs can mislead. Hirshfeld's are on another scale, and are usually several times smaller. ", "in_order": [{"state": "the surface before the step", "is": "a minimum", "bonded_neighbours_Å": {"Si10": "Si22 2.33, Si26 2.33, Si9 2.34", "Si11": "Si12 2.34, Si23 2.38, Si27 2.39"}, "hirshfeld_charges_e": {"Si10": 0.1, "Si11": -0.08}, "gap_eV": {"r²SCAN+rVV10": 0.58, "HSE06-D3(BJ)": 0.94}, "band_edges_from_the_vacuum_eV": {"r²SCAN+rVV10": {"highest_filled": -5.35, "lowest_empty": -4.77}, "HSE06-D3(BJ)": {"highest_filled": -5.49, "lowest_empty": -4.55}}, "dipole_e_Å": -0.33}, {"state": "the arriving gas", "is": "a molecule of NH₃", "lengths_Å": {"N145–H146": 1.01}, "stiff_vibrations_per_cm": [1666, 1666, 3452, 3574, 3576], "bonded_neighbours_Å": {"N145": "H147 1.01, H148 1.01, H146 1.01", "H146": "N145 1.01"}, "hirshfeld_charges_e": {"N145": -0.3, "H146": 0.1}, "homo_lumo_gap_eV": {"r²SCAN+rVV10": 6.2, "HSE06-D3(BJ)": 6.75}}, {"state": "the path's start", "is": "a minimum", "energy_eV": -1.67, "lengths_Å": {"N145–Si10": 1.95, "H146–Si11": 3.57, "N145–H146": 1.02}, "stiff_vibrations_per_cm": [1312, 1613, 1629, 3354, 3454, 3468], "bonded_neighbours_Å": {"Si10": "N145 1.95, Si26 2.35, Si22 2.35, Si9 2.41", "Si11": "Si12 2.35, Si27 2.39, Si23 2.39", "N145": "H147 1.02, H148 1.02, H146 1.02, Si10 1.95", "H146": "N145 1.02"}, "hirshfeld_charges_e": {"Si10": 0.1, "Si11": -0.12, "N145": -0.12, "H146": 0.15}, "gap_eV": {"r²SCAN+rVV10": 0.59, "HSE06-D3(BJ)": 0.95}, "dipole_e_Å": 0.24}, {"state": "the saddle", "is": "a saddle", "energy_eV": -0.42, "lengths_Å": {"N145–Si10": 1.87, "H146–Si11": 1.82, "N145–H146": 1.53}, "angles_deg": {"H146–N145–Si10": 126, "N145–H146–Si11": 166}, "imaginary_wavenumber_per_cm": 1274, "stiff_vibrations_per_cm": [1546, 3412, 3484], "bonded_neighbours_Å": {"Si10": "N145 1.87, Si22 2.33, Si26 2.33, Si9 2.58", "Si11": "H146 1.82, Si27 2.35, Si23 2.35, Si12 2.49", "N145": "H147 1.02, H148 1.02, Si10 1.87", "H146": "Si11 1.82"}, "hirshfeld_charges_e": {"Si10": 0.12, "Si11": -0.01, "N145": -0.19, "H146": 0.02}, "gap_eV": {"r²SCAN+rVV10": 0.28, "HSE06-D3(BJ)": 0.58}, "dipole_e_Å": 0.04}, {"state": "the path's end", "is": "a minimum", "energy_eV": -2.24, "lengths_Å": {"N145–Si10": 1.72, "H146–Si11": 1.49, "N145–H146": 3.85}, "stiff_vibrations_per_cm": [1552, 2176, 3517, 3604], "bonded_neighbours_Å": {"Si10": "N145 1.72, Si22 2.35, Si26 2.35, Si9 2.44", "Si11": "H146 1.49, Si23 2.36, Si27 2.36, Si12 2.38", "N145": "H147 1.01, H148 1.01, Si10 1.72", "H146": "Si11 1.49"}, "hirshfeld_charges_e": {"Si10": 0.14, "Si11": 0.08, "N145": -0.3, "H146": -0.07}, "moments_muB": {"cell": 0.0, "Si12": -0.65, "Si9": 0.63}, "gap_eV": {"r²SCAN+rVV10": 0.58, "HSE06-D3(BJ)": 0.92}, "dipole_e_Å": -0.02}]}, "structures": {"about": "Positions in Å of the reacting groups and the atoms that hold them, with the vacuum along +z. The slab is periodic in its plane, so two bonded atoms may be printed a cell apart. The minima and saddles are r²SCAN+rVV10's.", "the path's start": "Si9 0.66 7.69 15.29; Si10 3.01 7.69 14.77; Si11 8.28 7.69 15.25; Si12 10.53 7.69 14.55; Si22 3.71 5.69 13.75; Si23 7.79 5.87 13.78; Si26 3.71 9.69 13.75; Si27 7.79 9.51 13.78; N145 3.89 7.69 16.51; H146 4.91 7.69 16.42; H147 3.62 6.86 17.05; H148 3.63 8.52 17.05", "the saddle": "Si9 0.91 7.69 15.40; Si10 3.44 7.69 14.87; Si11 7.95 7.69 15.08; Si12 10.41 7.69 14.70; Si22 3.75 5.68 13.72; Si23 7.72 5.81 13.67; Si26 3.75 9.69 13.72; Si27 7.72 9.56 13.67; N145 4.79 7.69 16.15; H146 6.30 7.69 15.85; H147 4.75 6.87 16.76; H148 4.75 8.51 16.75", "the path's end": "Si9 0.85 7.69 14.93; Si10 3.29 7.69 14.97; Si11 8.47 7.69 14.99; Si12 10.85 7.69 14.88; Si22 3.74 5.71 13.78; Si23 7.78 5.80 13.75; Si26 3.73 9.67 13.78; Si27 7.78 9.58 13.75; N145 4.07 7.69 16.50; H146 7.92 7.69 16.38; H147 4.05 6.86 17.08; H148 4.06 8.53 17.07"}, "notes_on_the_results": {"doubts": ["A lower electronic state turned up at the path's end, and was relaxed there. The path itself was followed in a higher one."]}, "run_times": ["relaxations with the learned potential PET-MAD and D3(BJ) (144 atoms): 48 s on 8 vCPUs (AMD EPYC).", "r²SCAN+rVV10 relaxation in VASP, with the learned potential PET-MAD choosing the steps, 6 runs (144 to 148 atoms): 559 to 5,204 s each on 32 vCPUs (AMD EPYC, Intel Xeon).", "r²SCAN+rVV10 single point in VASP, after a rough start in RPBE, 9 runs (144 to 148 atoms): 917 to 5,332 s each on 32 vCPUs (AMD EPYC, Intel Xeon).", "search for the step's paths with the learned potential PET-MAD and D3(BJ) (148 atoms): 1,070 s on 16 vCPUs (AMD EPYC).", "r²SCAN+rVV10 relaxation of a molecule in VASP, with the learned potential PET-MAD choosing the steps (4 atoms): 162 s on 8 vCPUs (AMD EPYC).", "r²SCAN+rVV10 single point of a molecule in VASP, after a rough start in RPBE (4 atoms): 117 s on 8 vCPUs (AMD EPYC).", "r²SCAN+rVV10 search for saddles and their ends in VASP, with the learned potential PET-MAD choosing the steps (148 atoms): 7,768 s on 32 vCPUs (Intel Xeon).", "rev-vdW-DF2 single point of a molecule in VASP, after a rough start in RPBE (4 atoms): 45 s on 8 vCPUs (AMD EPYC).", "RPBE single point of a molecule in VASP, after a rough start in RPBE (4 atoms): 24 s on 8 vCPUs (AMD EPYC).", "HSE06-D3(BJ) single point of a molecule in VASP, after a rough start in RPBE (4 atoms): 23 s on 8 vCPUs (AMD EPYC).", "rev-vdW-DF2 single point in VASP, after a rough start in RPBE, 4 runs (144 to 148 atoms): 476 to 1,798 s each on 16 vCPUs (AMD EPYC, Intel Xeon).", "RPBE single point in VASP, after a rough start in RPBE, 4 runs (144 to 148 atoms): 264 to 1,338 s each on 16 vCPUs (AMD EPYC, Intel Xeon).", "HSE06-D3(BJ) single point in VASP, after a rough start in RPBE, 4 runs (144 to 148 atoms): 1,193 to 2,995 s each on 32 vCPUs (AMD EPYC, Intel Xeon).", "r²SCAN+rVV10 force constants by finite differences in VASP, 4 runs (144 to 148 atoms): 8,334 to 24,325 s each on 32 vCPUs (AMD EPYC).", "r²SCAN+rVV10 force constants by finite differences in VASP (4 atoms): 715 s on 8 vCPUs (AMD EPYC)."]}